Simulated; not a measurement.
{"formula": "LiNbO2", "space_group": "R3m", "property": "large polarons", "method": {"name": "r²SCAN, by Fröhlich's model and Feynman's solution of it, from the band masses, the Born charges and the vibrations at Γ", "program": "dft", "known_error": "In our tests on six simple semiconductors and halides, the electrons' coupling lay within 20% of the value that follows from measurements in five (listed by Devreese, arXiv:cond-mat/0004497) and was half of it in CuCl (whose measured phonon we took from memory), and holes, edges of d or f bands and compounds of Pb, Bi or Po weren't tested."}, "notes": ["Masses are in electron masses, at the polar phonons' energy from each band edge, and α is the Fröhlich coupling. The model leaves out short-range forces, which can trap a carrier whatever its α.", "Here k is in the reciprocal vectors of the cell that is given.", "The remaining notes are on the crystal's structure and ground state.", "The gap in r²SCAN is typically 20 to 30% too narrow, by our tests."], "values": {"electron_frohlich_coupling": null, "electron_polaron_binding_meV": null, "electron_polaron_mass_m_e": null, "hole_frohlich_coupling": 0.855, "hole_polaron_binding_meV": 53, "hole_polaron_mass_m_e": 0.81, "mean_longitudinal_polar_phonon_meV": 59}, "structure": {"cell": {"a": 2.896, "c": 15.904}, "sites": [["Li", "3a", 0, 0, 0], ["Nb", "3a", 0, 0, 0.1717], ["O", "3a", 0, 0, 0.4216], ["O", "3a", 0, 0, 0.5889]], "relaxed_in": "r²SCAN", "starting_structure": "a calculated one from the Alexandria database"}, "ground_state": {"method": "r²SCAN", "program": "dft", "energy_above_hull_meV_per_atom": 26, "magnetic_order": "none"}, "notes_on_the_results": {"notes": ["ε∞ is 8.16 and ε₀ is 14.8, and 1/ε∞ − 1/ε₀, as a mean over directions, is 0.0621. The longitudinal polar modes that screen most lie between 26 and 86 meV. One mean stands for them only roughly.", "Electrons, at the zone-boundary point k = (0, 0, 1.5): the conductivity mass is 2.2, and α uses ⟨√m⟩² = 2.9, over 2 bands. Summed over the polar modes, α is 1.86, and with a mean phonon of 64 meV the length √(ħ/2mω) is 4.5 Å. The polaron is bound by 123 meV, and its mass is 3.6. With the band's anisotropy, the coupling is taken to add to the polaron's mass as α = 2.37 would in a round band. The bands' mixing, which is left out, would make the polaron heavier. By direction and band, the masses run from about 0.88 to 24 or more, so one mass stands for them only roughly. So heavy a carrier, with so short a length, may really be a small polaron, which this model doesn't describe. None of these numbers for the electrons counts as a value, since in r²SCAN another valley at a point near k = (0.07, 0.07, 0), or a flat stretch of the band, lies within 0.05 eV of their edge, and the model leaves that out.", "Holes, at the zone-boundary point k = (0, 0, 1.5): the conductivity mass is 0.70, and α uses ⟨√m⟩² = 0.73. Summed over the polar modes, α is 0.86, and with a mean phonon of 61 meV the length √(ħ/2mω) is 9.3 Å. The polaron is bound by 52.6 meV, and its mass is 0.81.", "The remaining notes are on the crystal's structure and ground state.", "The crystal lies 26 meV per atom above another structure of this formula, a measured one (COD 1008671) in space group P6_3/mmc."]}, "run_times": {"this_property": ["r²SCAN DFPT Γ-point phonons, permittivity and Born charges with their ground state (4 atoms, 400 k-points, further k-points of its own for the field's response): 21 s on 4 vCPUs (AMD EPYC).", "r²SCAN single point with band energies, 3 runs (4 atoms, 256 k-points): from 5 s (bands at 56 k-points) to 5 s (bands at 8 k-points) on 4 vCPUs (AMD EPYC), summing to 15 s.", "Together these used 2.4 vCPU-minutes."]}}